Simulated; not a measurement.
{"formula": "TiSn7O16", "space_group": "Immm", "property": "barrier to an ion's migration", "of": {"ion": "O", "charge": -2, "mechanism": "vacancy", "path": "the easiest"}, "method": {"name": "HSE06 in a supercell, on paths from nudged elastic bands in the learned potential PET-MAD", "program": "The DFT code, with UPET 0.3.1 and ASE 3.30 for the paths", "known_error": "In our tests on 21 barriers of charged defects in insulators, nearly all of them vacancies, HSE06 missed the measured one by 0.16 eV on average and was too low in 17, where r²SCAN missed by 0.13 eV."}, "notes": ["The barrier is the least energy, above the lowest form of one isolated vacancy, at which the hops that were found join into an endless path. The energy to make the vacancy, its binding to other defects, and zero-point motion are left out.", "The supercell has 96 atoms and repeats every 9.5 Å, with the crystal's lattice held. The vacancy is made by removing O²⁻, against a uniform background charge, so no polaron goes with it. The lattice is r²SCAN's, and HSE06's own could give another barrier. The potential has no notion of charge, so its own energies may be those of another charge.", "The potential's own values come from structures that the learned potential PET-MAD relaxed and DFT didn't. The potential was trained on r²SCAN, and has no notion of charge.", "HSE06 samples the supercell's whole zone with one special k-point.", "An element's sites are numbered in the order in which the structure lists them.", "Fixed settings of the search for hops, unless a run says otherwise: BFGS relaxes the defect's forms to 0.015 eV/Å or for 150 steps, whichever comes first. A band starts with 5 to 9 images between its ends, and has springs of 1 eV/Å² and the improved tangent. FIRE moves it to 0.3 eV/Å or for 25 steps, and then, with its top image climbing and looser limits for the others, to 0.04 eV/Å or for 80 steps. A band that passes a resting place is split there. A top image that hasn't settled is then moved on its own, by BFGS. A hop is given up if its ends relax to other places, if over 0.12 eV/Å is left on its top image, or if an atom jumps over 2.2 Å between images. In a larger cell BFGS relaxes each form and saddle to 0.01 eV/Å or for 110 steps, with a saddle kept from moving along its band. Any band still running 120 minutes into the search is stopped, and so is any relaxation at 180 minutes.", "Fixed settings of DFT's correction of a hop: it takes up to 10 quasi-Newton steps, which start from the potential's force constants and move no atom over 0.2 Å. They end once the next is predicted to change the energy by under 0.02 eV, or 0.06 after the last that is allowed, and that change is added. A saddle whose first forces reach 0.15 eV/Å (rms) is also tested by a step off it, if any step is left. HSE06 takes its own such steps after the semilocal functional's, from that one's geometry and force constants wherever it has settled the cell.", "The values leave out spin–orbit coupling.", "The remaining notes are on the crystal's structure and ground state.", "The gap in r²SCAN is typically 20 to 30% too narrow, by our tests."], "caution": "Some of these results are doubtful; see the notes after them.", "values": {"barrier_eV": 1.28, "path_crosses_the_crystal": "along a", "hops_calculated_in_DFT": [{"between": "O1 and O1", "length_Å": 2.7, "direction": "along a", "saddle_above_the_lowest_form_eV": 0.84}, {"between": "O3 and O1", "length_Å": 2.81, "saddle_above_the_lowest_form_eV": 1.28}, {"between": "O1 and O4", "length_Å": 2.93, "saddle_above_the_lowest_form_eV": 1.41}, {"between": "O4 and O4", "length_Å": 2.61, "direction": "along b", "saddle_above_the_lowest_form_eV": 1.48}, {"between": "O3 and O5", "length_Å": 2.96, "saddle_above_the_lowest_form_eV": 1.55}, {"between": "O5 and O5", "length_Å": 2.6, "direction": "along a", "saddle_above_the_lowest_form_eV": 1.6}, {"between": "O3 and O5", "length_Å": 2.93, "saddle_above_the_lowest_form_eV": 1.8}, {"between": "O4 and O5", "length_Å": 2.89, "saddle_above_the_lowest_form_eV": 1.85}, {"between": "O4 and O5", "length_Å": 2.89, "saddle_above_the_lowest_form_eV": 1.86}], "energy_above_the_lowest_form_eV": {"O3": 0.0, "O1": 0.01, "O4": 0.4, "O2": 0.5, "O5": 0.55}, "neighbours_of_the_moving_ion": {"at_the_limiting_saddle": "1 Ti at 1.79 Å and 2 Sn at 2.42 to 2.55 Å", "nearest_other_atom_there": "O at 2.45 Å", "nearest_Ti_there_had_they_not_moved": "1.60 Å", "nearest_Ti_when_it_is_on_its_lattice_site": "1 at 2.00 Å"}, "by_the_learned_potential_alone": {"barrier_without_size_correction_eV": 1.44, "energies_along_the_limiting_hop_without_size_correction_eV": [0.0, 0.49, 1.08, 1.44, 1.15, 0.4, 0.05], "limiting_hop_bows_by_Å": 0.3}}, "structure": {"cell": {"a": 6.7, "b": 6.708, "c": 12.692}, "sites": [["Ti", "2a", 0, 0, 0], ["Sn", "2c", 0.5, 0.5, 0], ["Sn", "4i", 0, 0, 0.2474], ["Sn", "4j", 0.5, 0, 0.1236], ["Sn", "4j", 0.5, 0, 0.3757], ["O", "4e", 0.2988, 0, 0], ["O", "4f", 0.1955, 0.5, 0], ["O", "8l", 0, 0.1904, 0.1189], ["O", "8l", 0, 0.1944, 0.374], ["O", "8m", 0.3058, 0, 0.2499]], "relaxed_in": "r²SCAN", "starting_structure": "an ordered model of a disordered alloy, made by putting other elements into a structure from the Materials Project or the Crystallography Open Database and relaxing it with the learned potential PET-OMat"}, "ground_state": {"method": "r²SCAN", "program": "dft", "energy_above_hull_meV_per_atom": 15, "magnetic_order": "none"}, "notes_on_the_results": {"notes": ["As the potential relaxes it in this supercell, without DFT, the vacancy is lowest at O3. It is 0.05 eV higher at O1, 0.31 eV higher at O4, 0.40 eV higher at O2 and 0.45 eV higher at O5.", "The barrier isn't corrected for the strain between the defect and its periodic copies, which is often worth 0.1 eV. The potential's correction, from a cell of 288 atoms (13.4 Å), wasn't applied, since the potential is too far from HSE06 here. By a sum over point charges, the charge's interaction with its copies makes the barrier too high by about 0.4 eV divided by the static permittivity, which wasn't calculated.", "For comparison, r²SCAN by the DFT code puts the limiting saddle 1.28 eV above the same form of the vacancy, in the same supercell, where HSE06 has 1.28. The semilocal functional's forces were already small for the vacancy and the saddle, which it left as the potential had relaxed them.", "On the vacancy as the potential had relaxed it, HSE06 found forces of 0.13 eV/Å (rms), and took 1 step, which moved atoms by up to 0.04 Å. On the saddle as the potential had relaxed it, HSE06 found forces of 0.14 eV/Å (rms), and took 1 step, which moved atoms by up to 0.05 Å.", "HSE06's barrier was sought only for the easiest path. In the semilocal functional, the easiest path takes 1.28 eV, and joining hops into one network in all three directions takes 1.74 eV, by a calculation that rests partly on structures which only the potential relaxed.", "In the supercell the potential has 1.44 eV for the saddle that limits its own easiest path, and on the same structures, with no atom moved, a second potential, PET-OMat, has 1.25 eV.", "The search follows a limited number of forms and hops, and can miss a lower path. Of 31 candidate hops, 15 were followed to a saddle."]}, "run_times": {"this_property": ["HSE06 single point, 30 runs: from 17 s (24 atoms, 16 k-points) to 90 s (95 atoms, 1 k-point, charged cell) on 16 vCPUs (AMD EPYC), summing to 33 min.", "r²SCAN single point, 15 runs: from 10 s (24 atoms, 16 k-points) to 36 s (95 atoms, 1 k-point, charged cell) on 4 vCPUs (AMD EPYC), summing to 6.9 min.", "The learned potential PET-MAD, relaxations and nudged elastic bands for a vacancy's hops (95 atoms, at least 15 paths, minima and saddles relaxed again with 287 atoms): 28 min on 16 vCPUs (AMD EPYC).", "The learned potential PET-MAD, finite-difference Hessian to precondition DFT's steps, 14 runs (95 atoms): 68 s to 2.1 min each on 4 vCPUs (AMD EPYC), summing to 22 min.", "Together these used 18 vCPU-hours."]}}